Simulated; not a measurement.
{"formula": "Gd3Bi2O8", "space_group": "Cm", "property": "magnetic ground state among collinear orders", "method": {"name": "r²SCAN", "program": "dft", "known_error": "On compounds whose moments are Gd's in our tests, it told rightly whether a magnet has a net moment or is an antiferromagnet in 74 of 88, and gave a net moment to 14 of the 68 antiferromagnets. Its competing phases and elements may have used one too. Put on one zero, their energies agreed within 0.13 meV per atom in nine of ten, but about one magnetic run in fifty ended in another state."}, "notes": ["The moments are spins alone, and a site's is that within a sphere whose radius is about 0.4 of its atom's shortest bond.", "A label such as Gd1 counts that element's sites, in the structure's order.", "The values with spin–orbit coupling rest on a further run, with no atom moved and the spins started along c. All the others leave it out.", "The ground state's band edges weren't searched for again with spin–orbit coupling, so its gap with that may be too wide. The ground state's two gaps alone don't show whether spin–orbit coupling has inverted the bands."], "caution": "Some of these results are doubtful; see the notes after them.", "structure": {"cell": {"a": 13.106, "b": 3.735, "c": 9.614, "beta": 120.55}, "sites": [["Gd", "2a", 0, 0, 0], ["Gd", "2a", 0.1675, 0, 0.7516], ["Gd", "2a", 0.5544, 0, 0.374], ["Bi", "2a", 0.3813, 0, 0.6203], ["Bi", "2a", 0.7773, 0, 0.1812], ["O", "2a", 0.1714, 0, 0.5049], ["O", "2a", 0.1973, 0, 0.0166], ["O", "2a", 0.3558, 0, 0.3378], ["O", "2a", 0.3719, 0, 0.8584], ["O", "2a", 0.5814, 0, 0.6367], ["O", "2a", 0.6045, 0, 0.1678], ["O", "2a", 0.9485, 0, 0.1954], ["O", "2a", 0.9749, 0, 0.7411]], "relaxed_in": "r²SCAN", "starting_structure": "a calculated one from the Materials Project"}, "values": {"magnetic_order": "antiferromagnetic", "kind_of_order_is_decided_in_this_method": true, "net_moment_μB_per_formula_unit": 0.0, "site_moments_μB": {"Gd1": [6.86, -6.86], "Gd2": [6.8, -6.8], "Gd3": [6.87, -6.87], "Bi2": [0.05, -0.05], "O6": [0.09, -0.09], "O7": [0.09, -0.09]}, "with_spin_orbit": {"sizes_of_spin_moments_μB": {"Gd": 6.81}}, "without_it_on_the_same_k_points": {"sizes_of_spin_moments_μB": {"Gd": 6.84}}, "list_of_orders": [{"order": "the ground state's order (spins opposed in half of the Gd2–Gd3 pairs at 3.66 Å, all of the Gd1–Gd2 pairs at 3.98 Å, none of the Gd2–Gd3 pairs at 5.54 Å and none of the Gd1–Gd3 pairs at 5.88 Å)", "energy_meV_per_magnetic_atom": -4.2}, {"order": "spins opposed in half of the Gd2–Gd3 pairs at 3.66 Å, none of the Gd1–Gd2 pairs at 3.98 Å, all of the Gd2–Gd3 pairs at 5.54 Å and none of the Gd1–Gd3 pairs at 5.88 Å", "energy_meV_per_magnetic_atom": -4.0}, {"order": "spins opposed in half of the Gd2–Gd3 pairs at 3.66 Å, all of the Gd1–Gd2 pairs at 3.98 Å, none of the Gd2–Gd3 pairs at 5.54 Å and all of the Gd1–Gd3 pairs at 5.88 Å", "energy_meV_per_magnetic_atom": -3.9}, {"order": "spins opposed in all of the Gd2–Gd3 pairs at 3.66 Å, all of the Gd1–Gd2 pairs at 3.98 Å, none of the Gd2–Gd3 pairs at 5.54 Å and none of the Gd1–Gd3 pairs at 5.88 Å", "energy_meV_per_magnetic_atom": -2.1}, {"order": "parallel spins", "energy_meV_per_magnetic_atom": 0}]}, "ground_state": {"method": "r²SCAN", "program": "dft", "energy_above_hull_meV_per_atom": 98}, "notes_on_the_results": {"notes": ["By their coarse meshes of k-points, the list's energies can be several meV off.", "Spins are opposed in half of the Gd2–Gd3 pairs at 3.66 Å and in all of the Gd1–Gd1 pairs at 3.73 Å.", "This is the lowest state found from 24 collinear starts. The list's distances and energies, per Gd, are from rougher runs with fewer k-points, on the structure relaxed from parallel spins. With the full k-points, and relaxed only where that promised a gain, this state lies 4.2 meV per Gd below parallel spins. Relaxing this order promised next to no gain, so its structure is the one to which the parallel start relaxed. The list leaves out further states, from −3.8 up.", "In r²SCAN, a gap as narrow as this crystal's is often half the real one, or less."]}}